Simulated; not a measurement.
{"formula": "CaCdSi2O6", "space_group": "P-1", "property": "electric field gradients and quadrupole couplings", "method": {"name": "r²SCAN", "program": "dft", "known_error": "In our tests on 74 crystals, 83 quadrupole couplings of various elements lay typically 10% from the measured ones, and within 25% four times in five, though small ones can be far off."}, "notes": ["The gradients are for atoms at rest. Vzz is the tensor's principal value of largest size. A coupling is the size of eQVzz/h, for the isotope's tabulated quadrupole moment Q (Stone, IAEA, INDC(NDS)-0833, 2021). A site's number counts its element's sites in the structure's order.", "The remaining notes are on the crystal's structure and ground state.", "The gap in r²SCAN is typically 20 to 30% too narrow, by our tests."], "caution": "Some of these results are doubtful; see the notes after them.", "structure": {"cell": {"a": 7.306, "b": 7.881, "c": 7.858, "alpha": 79.7, "beta": 76.03, "gamma": 62.62}, "sites": [["Ca", "1a", 0, 0, 0], ["Ca", "2i", 0.0578, 0.2599, 0.2976], ["Cd", "1d", 0.5, 0, 0], ["Cd", "2i", 0.45, 0.7489, 0.6933], ["Si", "2i", 0.1811, 0.2371, 0.6836], ["Si", "2i", 0.2512, 0.7661, 0.3171], ["Si", "2i", 0.3011, 0.4569, 0.8971], ["O", "2i", 0.0647, 0.7161, 0.2955], ["O", "2i", 0.1719, 0.4145, 0.7742], ["O", "2i", 0.1824, 0.6859, 0.9036], ["O", "2i", 0.2267, 0.9605, 0.1936], ["O", "2i", 0.2328, 0.7784, 0.5213], ["O", "2i", 0.2736, 0.2409, 0.4777], ["O", "2i", 0.2907, 0.0404, 0.8022], ["O", "2i", 0.3257, 0.3141, 0.073], ["O", "2i", 0.4678, 0.5862, 0.2317]], "relaxed_in": "r²SCAN", "starting_structure": "a guess, made by putting other elements into another crystal's structure, and relaxing or resizing it with learned potentials"}, "values": {"sites": {"Ca1": {"Vzz_1e21_V_per_m2": 2.75, "asymmetry": 0.31, "isotope": "43Ca", "quadrupole_coupling_size_MHz": 2.71, "highest_NQR_line_MHz": 0.576}, "Ca2": {"Vzz_1e21_V_per_m2": -2.29, "asymmetry": 0.49, "isotope": "43Ca", "quadrupole_coupling_size_MHz": 2.26, "highest_NQR_line_MHz": 0.472}, "Cd1": {"Vzz_1e21_V_per_m2": 5.07, "asymmetry": 0.2}, "Cd2": {"Vzz_1e21_V_per_m2": -7.26, "asymmetry": 0.69}, "Si1": {"Vzz_1e21_V_per_m2": -3.23, "asymmetry": 0.39}, "Si2": {"Vzz_1e21_V_per_m2": -3.43, "asymmetry": 0.46}, "Si3": {"Vzz_1e21_V_per_m2": -4.5, "asymmetry": 0.59}, "O1": {"Vzz_1e21_V_per_m2": 8.53, "asymmetry": 0.14, "Vzz_axis": "along a", "isotope": "17O", "quadrupole_coupling_size_MHz": 5.28, "highest_NQR_line_MHz": 1.58}, "O2": {"Vzz_1e21_V_per_m2": 8.1, "asymmetry": 0.49, "Vzz_axis": "at 20° to its shortest bond (to Si)", "isotope": "17O", "quadrupole_coupling_size_MHz": 5.01, "highest_NQR_line_MHz": 1.44}, "O3": {"Vzz_1e21_V_per_m2": 4.59, "asymmetry": 0.78, "Vzz_axis": "towards a neighbouring Si", "isotope": "17O", "quadrupole_coupling_size_MHz": 2.84, "highest_NQR_line_MHz": 0.78}, "O4": {"Vzz_1e21_V_per_m2": 4.33, "asymmetry": 0.72, "Vzz_axis": "towards a neighbouring Si", "isotope": "17O", "quadrupole_coupling_size_MHz": 2.68, "highest_NQR_line_MHz": 0.742}, "O5": {"Vzz_1e21_V_per_m2": 4.75, "asymmetry": 0.59, "Vzz_axis": "at 13° to its shortest bond (to Si)", "isotope": "17O", "quadrupole_coupling_size_MHz": 2.94, "highest_NQR_line_MHz": 0.832}, "O6": {"Vzz_1e21_V_per_m2": 5.58, "asymmetry": 0.43, "Vzz_axis": "at 14° to its shortest bond (to Si)", "isotope": "17O", "quadrupole_coupling_size_MHz": 3.45, "highest_NQR_line_MHz": 1.0}, "O7": {"Vzz_1e21_V_per_m2": 4.05, "asymmetry": 0.81, "Vzz_axis": "towards a neighbouring Si", "isotope": "17O", "quadrupole_coupling_size_MHz": 2.51, "highest_NQR_line_MHz": 0.684}, "O8": {"Vzz_1e21_V_per_m2": 4.45, "asymmetry": 0.62, "Vzz_axis": "towards a neighbouring Si", "isotope": "17O", "quadrupole_coupling_size_MHz": 2.75, "highest_NQR_line_MHz": 0.775}, "O9": {"Vzz_1e21_V_per_m2": 7.86, "asymmetry": 0.73, "Vzz_axis": "at 19° to its shortest bond (to Si)", "isotope": "17O", "quadrupole_coupling_size_MHz": 4.87, "highest_NQR_line_MHz": 1.35}}}, "ground_state": {"method": "r²SCAN", "program": "dft", "energy_above_hull_meV_per_atom": 0, "magnetic_order": "none"}, "notes_on_the_results": {"notes": ["By Löwdin's projections, O1's p orbital along the axis of Vzz holds 1.60 electrons, and the two across it 1.81 each on average; O2's p orbital along the axis of Vzz holds 1.60 electrons, and the two across it 1.80 each on average; O9's p orbital along the axis of Vzz holds 1.60 electrons, and the two across it 1.81 each on average. These counts move charge from anions to cations, so they compare only between sites with like neighbours, and to about 0.03 electron. In our tests such counts followed large changes of a gradient, but not always those of about 10%.", "Where the asymmetry is near 1, Vzz's sign and axis say little."]}, "run_times": {"this_property": ["r²SCAN single point with electric field gradients (30 atoms, 120 k-points): 19 s on 16 vCPUs (Intel Xeon).", "r²SCAN single point (30 atoms, 120 k-points): 32 s on 16 vCPUs (Intel Xeon).", "Together these used 14 vCPU-minutes."]}}